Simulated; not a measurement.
{"formula": "AgAsF6", "space_group": "R-3", "property": "lattice thermal conductivity", "of": {"temperature_K": 300}, "method": {"name": "the phonons' Boltzmann equation with three-phonon, four-phonon and isotope scattering, and wave-like tunnelling between branches, on forces from r²SCAN", "program": "The DFT code, phono3py 4.13 and FourPhonon 1.3, with our own scripts for the force constants", "known_error": "In our tests near 300 K, some in PBEsol, crystals that were too anharmonic for this method or had imaginary modes came out at 0.3 to 4 times the measured value."}, "notes": ["The crystal is taken as perfectly ordered, and any mixing of its elements on one kind of site, as in a solid solution, would usually lower the conductivity, and greatly if their masses differ widely.", "Wavevectors q are in the reciprocal axes of the conventional cell.", "The remaining notes are on the crystal's structure and ground state.", "r²SCAN puts Cu's and Ag's filled d levels too high, so such a compound's gap is typically 1 to 2 eV too narrow, and can close."], "caution": "Some of these results are doubtful; see the notes after them.", "structure": {"cell": {"a": 5.17, "c": 14.512}, "sites": [["Ag", "3a", 0, 0, 0], ["As", "3b", 0, 0, 0.5], ["F", "18f", 0.0377, 0.292, 0.4306]], "relaxed_in": "r²SCAN", "starting_structure": "a calculated one from the Alexandria database"}, "values": {"conductivity_W_per_m_K": null}, "ground_state": {"method": "r²SCAN", "program": "dft", "energy_above_hull_meV_per_atom": 0, "magnetic_order": "none"}, "notes_on_the_results": {"notes": ["The conductivity isn't settled, since at 300 K the calculated widths of its phonons are on average 39.2% of their frequencies, counting none as over 100%, and we trust this perturbation theory only up to 8%. Without four-phonon scattering, whose calculated rates are unsure once they are so high, the mean width would be 10.4%. The fitted force constants give no imaginary phonon.", "The solution itself came to 0.87 W/(m K), as a mean over directions. That and the figures below may be far off, and count as no values. In our tests, crystals that were too anharmonic mostly came out at 0.4 to 0.9 times their measured conductivities, but CuI at 4 times. The force constants were fitted to the forces in 170 randomly displaced supercells, with Born charges found by perturbation theory with r²SCAN.", "By direction, the solution came to 0.86 W/(m K) in the plane of a and b, and 0.89 along c.", "The heat capacity is 2.36 MJ/(m³ K). In displacements as large as classical thermal motion's, the cubic forces are 16% of the harmonic ones. The strongest bonds set that figure, which says little of a loosely held atom. Over all the modes, most of which carry little heat, the phonons' widths are on average 39.2% of their frequencies, and would be 10.4% without four-phonon scattering. Four-phonon collisions make 70% of the scattering of those that carry the heat.", "Half of the heat is carried by phonons below 32 cm⁻¹, and nine tenths below 392, in a spectrum that reaches 728 and whose widest gap runs from 402 to 548. Half is carried by free paths of over 0.43 nm, in modes that hold 3.1% of the heat capacity. Half is carried by phonons that are faster than 1.3 km/s, and half by those that live longer than 0.58 ps. These medians follow whichever modes still carry the heat, so more scattering can raise them.", "By frequency, in steps of 100 cm⁻¹ from zero, the shares of the heat are 67, 4, 4, 18, 0 and 2%, with 4% above 600. By branch, counted from the lowest at each wavevector, the first 6 carry 18, 20, 17, 5, 3 and 3%, and the other 18 together 34%.", "These are the 8 modes with the largest shares of the heat on this mesh of 1,089 wavevectors, each with its number of equivalent wavevectors, its frequency, speed and lifetime, and their joint share: branch 3 at q = (1/11, 0, 0), ×6, 17 cm⁻¹, 2.8 km/s, 2.0 ps, 6.0%; branch 2 at q = (1/11, 0, 0), ×6, 12 cm⁻¹, 2.6 km/s, 1.8 ps, 4.6%; branch 3 at q = (1/11, 0, 1/3), ×6, 25 cm⁻¹, 2.7 km/s, 0.94 ps, 2.7%; branch 2 at q = (1/11, 0, 1/3), ×6, 18 cm⁻¹, 2.5 km/s, 0.99 ps, 2.4%; branch 1 at q = (1/11, 0, 0), ×6, 6 cm⁻¹, 2.0 km/s, 1.4 ps, 2.3%; branch 3 at q = (0, 0, 1/3), ×2, 18 cm⁻¹, 2.2 km/s, 2.2 ps, 1.9%; branch 3 at q = (0, 1/11, 1/3), ×6, 29 cm⁻¹, 2.7 km/s, 0.57 ps, 1.6%; branch 1 at q = (0, 1/11, 1/3), ×6, 7 cm⁻¹, 1.2 km/s, 2.8 ps, 1.5%. The modes nearest Γ also stand for the longer waves that the mesh misses, so their shares, and those of the lowest frequencies, depend on the mesh. The four-phonon rates are sampled at random, so the lifetime and share of a mode that is scattered mostly that way can be far off.", "It would be 53% higher without four-phonon scattering, the same with one isotope of each element, and the same by relaxation times. Tunnelling between modes gives 90% of it, or 0.79 W/(m K), which is left out of the shares of the heat above. In grains of 100 nm, whose walls scatter every phonon, it is 0.87 W/(m K), or 100% as much. That includes 0.79 W/(m K) of tunnelling, which was calculated again with the walls' scattering added to the modes' widths. Of the heat in those grains, tunnelling aside, half is carried below 33 cm⁻¹ and nine tenths below 392, and the lowest three branches carry 54%. With tunnelling, the conductivity within such a grain is 0.86 W/(m K) along a, 0.86 along b and 0.89 along c. Tunnelling isn't calculated again for the mean values without four-phonon scattering and with one isotope of each element, but is held at 0.79 W/(m K).", "By the fitted force constants, the lowest optical mode at Γ is 77 cm⁻¹, with 100% of its kinetic energy on F; and the lowest mode of the waves that double the cell, at q = (0, 1/2, 1), is 18 cm⁻¹, moving the atoms mostly perpendicular to c, with 45% of its kinetic energy on Ag, 32% on F and 23% on As. Under 40 cm⁻¹ the fit can be off by tens of cm⁻¹, and can hide a weak instability. A mode can be low because its atoms are heavy, so these shares needn't show which atom is held most loosely.", "At 300 K its phonons are strongly damped. Heat then also shifts their frequencies, which is left out, and can change the value by a third or more.", "In its harmonic spectrum, by frozen waves, a mode at Γ or on the zone's boundary is too soft, beside the calculation's noise, to be sure of its frequency or that it's real."]}, "run_times": {"this_property": ["Drawing of randomly displaced supercells: 1 s on 4 vCPUs (Intel Xeon).", "r²SCAN single point, 174 runs: from 7 s (24 atoms, 9 k-points) to 30 s (40 atoms, 9 k-points) on 4 vCPUs, summing to 46 min.", "r²SCAN DFPT permittivity and Born charges with their ground state (8 atoms, 162 k-points, further k-points of its own for the field's response): 12 s on 16 vCPUs (AMD EPYC).", "phono3py and FourPhonon, phonon Boltzmann transport with three-phonon scattering and randomly sampled four-phonon processes, after a fit of force constants to given forces (8 atoms, 1,089 three-phonon q-points): 2.5 min on 16 vCPUs (Intel Xeon).", "Together these used 3.8 vCPU-hours."]}}